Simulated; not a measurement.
{"formula": "AgV2(PO4)3", "space_group": "R-3c", "property": "band gap and magnetic moments under pressure", "method": {"name": "r²SCAN+U (U = 1 eV on V), from cells of slightly less and more volume with the shape and atoms relaxed, at 0 K", "program": "dft", "known_error": "In our tests of r²SCAN on nine mostly stiff crystals without moments, the gap's dE/d ln V was on average 1.0 eV from the measured one and its dE/dP 7 meV per GPa, though a soft crystal's error per GPa can be many times that, and those tests say nothing of a magnet's slopes."}, "notes": ["The remaining notes are on the crystal's structure and ground state.", "r²SCAN+U can choose the wrong magnetic order, or give one to a crystal that really has none.", "A U can give moments to a compound with one d electron that really has none, as it does the metal SrVO₃, and VO₂, whose ions really pair."], "caution": "Some of these results are doubtful; see the notes after them.", "structure": {"cell": {"a": 8.458, "c": 21.813}, "sites": [["Ag", "6b", 0, 0, 0], ["V", "12c", 0, 0, 0.146], ["P", "18e", 0.2863, 0, 0.25], ["O", "36f", 0.0281, 0.1914, 0.9099], ["O", "36f", 0.0287, 0.201, 0.1922]], "relaxed_in": "r²SCAN+U (U = 1 eV on V)", "starting_structure": "a guess, made by putting other elements into another crystal's structure, and relaxing or resizing it with learned potentials"}, "values": {"gap_slope_with_pressure_meV_per_GPa": -3.1, "gap_slope_with_log_volume_eV": 0.46, "least_direct_gap_slope_with_log_volume_eV": 0.48, "log_moment_slope_with_log_volume": 0.37, "hydrostatic_bulk_modulus_GPa": 145}, "ground_state": {"method": "r²SCAN+U", "program": "dft", "energy_above_hull_meV_per_atom": 0, "band_gap_eV": 1.13, "magnetic_order": "antiferromagnetic"}, "notes_on_the_results": {"notes": ["With 2% less and more volume (steps of 0.02 in ln V), and the shape and atoms relaxed, in the same magnetic order, the pressure changes by +3.05 and −2.77 GPa, which is a bulk modulus of 145 GPa. Each 1% of volume changes a by 0.31% and c by 0.38%.", "The r²SCAN+U gap changes by −11 meV when squeezed and by +7 meV when stretched, so dE/d ln V is 0.46 eV and dE/dP is −3.1 meV per GPa.", "The least direct gap changes by −12 meV when squeezed and by +7 meV when stretched, so its dE/d ln V is 0.48 eV and its dE/dP is −3.3 meV per GPa. The two sides differ, so that slope is rough.", "The integral of the spin density's size, which is 0.13 μB per atom, changes by −0.68% when squeezed and by +0.79% when stretched, so d ln m/d ln V is 0.37.", "A slope of under 1 eV in the volume is within the method's error, so even its sign is unsure."]}, "run_times": {"this_property": ["r²SCAN+U relaxation in a fixed cell, 5 runs (36 atoms, 108 k-points, spin-polarised): from 44 s (4 steps) to 85 s (6 steps) on 16 vCPUs (AMD EPYC), summing to 5.5 min.", "r²SCAN+U single point with band energies, 3 runs (36 atoms, 108 k-points, bands at 34 k-points, spin-polarised): 23 to 34 s each on 16 vCPUs (AMD EPYC), summing to 84 s.", "Together these used 1.8 vCPU-hours."]}}